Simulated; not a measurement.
{"formula": "RbAgSbCl6", "space_group": "P312", "property": "magnetic ground state among collinear orders", "method": {"name": "r²SCAN+rVV10", "program": "dft", "known_error": "On insulators without a U in our tests, it told rightly whether a magnet has a net moment or is an antiferromagnet in 124 of 135, missed measured ordered moments by 0.4 μB on average, and gave an order to 9 of 22 that really have none. Its competing phases and elements may have used any of our builds. Put on one zero, their energies agreed within 0.13 meV per atom in nine of ten, but about one magnetic run in fifty ended in another state."}, "notes": ["The moments are spins alone, and a site's is that within a sphere whose radius is about 0.4 of its atom's shortest bond.", "The values with spin–orbit coupling rest on a further run, with no atom moved and the spins started along c. All the others leave it out."], "caution": "Some of these results are doubtful; see the notes after them.", "structure": {"cell": {"a": 6.876, "c": 6.913}, "sites": [["Rb", "1a", 0, 0, 0], ["Ag", "1d", "1/3", "2/3", 0.5], ["Sb", "1f", "2/3", "1/3", 0.5], ["Cl", "6l", 0.381, 0.0221, 0.713]], "relaxed_in": "r²SCAN+rVV10", "starting_structure": "a calculated one from the Alexandria database"}, "values": {"magnetic_order": "antiferromagnetic", "kind_of_order_is_decided_in_this_method": false, "net_moment_μB_per_formula_unit": 0.0, "site_moments_μB": {"Sb": [0.19, -0.19], "Cl": [0.1, -0.1]}, "with_spin_orbit": {"sizes_of_spin_moments_μB": {"Sb": 0.19}}, "without_it_on_the_same_k_points": {"sizes_of_spin_moments_μB": {"Sb": 0.19}}, "list_of_orders": [{"order": "the ground state's order (spins opposed in none of the Sb–Sb pairs at 6.88 Å and all at 6.91 Å)", "energy_meV_per_magnetic_atom": -0.4}, {"order": "spins opposed in 2/3 of the Sb–Sb pairs at 6.88 Å and all at 6.91 Å", "energy_meV_per_magnetic_atom": -0.2}, {"order": "spins opposed in 2/3 of the Sb–Sb pairs at 6.88 Å and none at 6.91 Å", "energy_meV_per_magnetic_atom": -0.1}, {"order": "parallel spins", "energy_meV_per_magnetic_atom": 0}]}, "ground_state": {"method": "r²SCAN+rVV10", "program": "dft", "energy_above_hull_meV_per_atom": 91}, "notes_on_the_results": {"notes": ["By their coarse meshes of k-points, the list's energies can be several meV off.", "The magnetic order is undecided, since the lowest states are too close to rank with confidence. One of them has a net moment of 1.0 μB per formula unit, and the values are for another. Spins are parallel out to 4.04 Å, and opposed in all of the Cl–Cl pairs at 4.35 Å and in none at 4.41 Å. The spins form (001) layers 1.5 to 4.0 Å apart, three up and three down. With its spins parallel, the net moment is 1.00 μB per formula unit, which counts the spin outside the spheres too.", "This is the lowest state found from five collinear starts. The list's distances and energies, per Sb or Cl atom, are from rougher runs with fewer k-points, on the structure relaxed from parallel spins. With the full k-points, and relaxed only where that promised a gain, this state lies 0.4 meV per Sb or Cl atom below parallel spins. Relaxing this order promised next to no gain, so its structure is the one to which the parallel start relaxed. The gap depends on the order: in r²SCAN+rVV10 and on the same k-points, another state, with a net moment of 1.0 μB per formula unit, has a gap that is 0.26 eV narrower. The list leaves out the state without moments, which lies at +12.3.", "In r²SCAN+rVV10, a gap as narrow as this crystal's is often half the real one, or less."]}}